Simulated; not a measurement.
{"formula": "HgIn2Se4", "space_group": "I-4", "property": "an insulator's quasiparticle gap, as photoemission measures it", "method": {"name": "G₀W₀, starting from the crystal as relaxed in r²SCAN+rVV10", "program": "dft", "settings": {"start": "r²SCAN"}, "as_run": ["G₀W₀ from r²SCAN, by the DFT code, on the structure that r²SCAN+rVV10 relaxed in the DFT code, with the screening's full dependence on frequency and without spin–orbit coupling or phonons."], "by_quantity": ["band gap, least direct gap: G₀W₀ from r²SCAN"], "in_general": "One step of many-body perturbation theory corrects a starting functional's band edges for screened exchange and correlation. Excitons, phonons and spin–orbit coupling, which usually lower absorption edges, are left out. Started from r²SCAN it averaged 0.1 eV above 24 simple solids' measured gaps, and started from HSE06 0.3, scattering by 0.2. From r²SCAN, shallow filled d levels left gaps too narrow, by 1.4 eV in CuCl and 0.5 in ZnO, probably partly because our basis is incomplete. The DFT code calculates the quasiparticle levels. Our own scripts extrapolate them in plane waves and k-points, interpolate the corrections onto the crystal's denser bands, and for heavy atoms may estimate spin–orbit coupling from its effect in r²SCAN."}, "notes": ["G₀W₀ from r²SCAN, by the DFT code, on the structure that r²SCAN+rVV10 relaxed in the DFT code, with the screening's full dependence on frequency and without spin–orbit coupling or phonons."], "structure": {"cell": {"a": 5.877, "c": 11.575}, "sites": [["Hg", "2a", 0, 0, 0], ["In", "2b", 0, 0, 0.5], ["In", "2c", 0, 0.5, 0.25], ["Se", "8g", 0.2217, 0.2674, 0.639]], "relaxed_in": "r²SCAN+rVV10", "starting_structure": "a measured one from the Crystallography Open Database"}, "values": {"band_gap_by_G₀W₀_from_r²SCAN_in_eV": 1.64, "least_direct_gap_by_G₀W₀_from_r²SCAN_in_eV": 1.64, "excess_of_the_least_direct_gap_over_the_band_gap_by_G₀W₀_from_r²SCAN_in_eV": 0}, "notes_on_the_results": {"notes": ["Band gap by G₀W₀: 1.64 eV, direct, at Γ.", "In r²SCAN without rVV10, G₀W₀'s two edge states lie 1.04 eV apart. With bare exact exchange in place of r²SCAN's exchange and correlation they would lie 6.2 eV apart, so screening takes back 4.6 eV. The quasiparticles' weights Z are 0.75 at the top and 0.78 at the bottom.", "Convergence: 64 k-points, with the screening and the empty bands cut off at 100 eV, give an unconverged 1.52 eV. Extrapolating the mesh, from 32 and 64 points, changes that by +0.04 eV. Extrapolating the basis, by runs with harder PAW files and cutoffs of up to 260 eV on a coarser mesh, and by a remainder that is fitted to higher cutoffs in small cells, changes it by +0.07 eV. The numerical error is about ±0.06 eV, mostly from the basis.", "Spin–orbit coupling narrows r²SCAN's gap by 0.12 eV, and with its effect on each edge G₀W₀ would give about 1.52 eV."], "on_the_method": {"caveats": ["The numerical error is about ±0.06 eV, mostly from the basis."], "uncertainty_of_the_calculation": {"band gap": "0.06 eV"}}}, "run_times": {"this_calculation": ["G₀W₀@r²SCAN quasiparticle energies with their ground state, 4 runs (7 atoms): from 26 s (4 k-points, 509 bands, 100 eV screening cutoff) to 1.8 min (32 k-points, 509 bands, 100 eV screening cutoff) on 4 vCPUs (Intel Xeon), summing to 3.9 min.", "G₀W₀@r²SCAN quasiparticle energies with their ground state, 2 runs (7 atoms): 16 s (4 k-points, 1,966 bands, 260 eV screening cutoff) and 24 s (4×4×4 k-mesh, 509 bands, 100 eV screening cutoff) on 16 vCPUs (AMD EPYC).", "r²SCAN+rVV10 single point with band energies (7 atoms, 128 k-points, bands at 11 k-points): 31 s on 4 vCPUs (Intel Xeon).", "r²SCAN single point, 2 runs (7 atoms): 7 s (4×4×4 k-mesh) and 12 s (200 k-points) on 4 vCPUs (Intel Xeon).", "r²SCAN single point with band energies, 2 runs (7 atoms, 4×4×4 k-mesh): 7 s (bands at 3 k-points) and 15 s (bands at 62 k-points) on 4 vCPUs (Intel Xeon).", "r²SCAN+SOC single point with band energies (7 atoms, 4×4×4 k-mesh, with a search for the band edges over many further k-points): 8 s on 16 vCPUs (AMD EPYC).", "Together these used 33 vCPU-minutes."]}}